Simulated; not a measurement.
{"formula": "CuHg2InS4", "space_group": "Pmn2_1", "property": "point defect", "of": {"defect": "Li on Hg's site"}, "method": {"name": "HSE06 supercell at one k-point, with the atoms held where r²SCAN left them after a search in PBEsol, and corrected for its size", "program": "VASP 6.6.1, with our DFT code for the band gap and the permittivities, and pydefect 0.10.1 for the correction", "known_error": "Only two deep acceptors' levels were checked, which were 0.06 and 0.13 eV deeper than measured; those tests had no host whose gap r²SCAN closes."}, "notes": ["Charges from +1 to −1 were calculated, in a supercell of 48 atoms whose images lie 9.7 Å apart. There, at one mean-value k-point, away from Γ, VASP relaxed ten defect structures with PBEsol, and then, with r²SCAN, the best at each charge that the defect held. A relaxation stops, often at its first step in the second functional, once it is predicted to gain under 4 meV more in the first or 8 meV in the second, and that gain is counted. One that runs out of steps may have up to 50 meV left. The size correction (after Kumagai and Oba) uses a static permittivity of 15.2 to 17.7 by axis, from our DFT code's perturbation theory with r²SCAN. That functional gives this crystal next to no gap, so the permittivity is a rough one, from a coarse k-mesh that avoids the points of high symmetry.", "A shallow level's depth isn't the hybrid's own, since the model takes its mass and permittivity from the study in r²SCAN.", "The remaining notes are on the crystal's structure and ground state.", "r²SCAN puts Cu's and Ag's filled d levels too high, so such a compound's gap is typically 0.6 to 1.1 eV too narrow, and can close."], "caution": "Some of these results are doubtful; see the notes after them.", "structure": {"cell": {"a": 8.022, "b": 7.059, "c": 6.648}, "sites": [["Cu", "2a", 0, 0.1621, 0], ["Hg", "4b", 0.2488, 0.3318, 0.4942], ["In", "2a", 0, 0.8377, 0.4979], ["S", "2a", 0, 0.1577, 0.6538], ["S", "2a", 0, 0.8601, 0.1239], ["S", "4b", 0.2359, 0.3202, 0.1069]], "relaxed_in": "r²SCAN", "starting_structure": "a calculated one from the Alexandria database"}, "values": {"host_band_gap_eV": 0.72, "stable_charges": [0, -1], "transition_levels": [{"charges": "0/-1", "above_valence_band_eV": 0.03, "below_conduction_band_eV": 0.69, "kind": "shallow acceptor"}]}, "ground_state": {"method": "r²SCAN", "program": "our DFT code", "energy_above_hull_meV_per_atom": 15, "magnetic_order": "none"}, "notes_on_the_results": {"notes": ["VASP then ran HSE06 on three of the defect's structures and on the perfect cell, with the atoms held. Those are the states that were stable in r²SCAN or might become so, and the hybrid hasn't tested any other charge. The valence-band top is the perfect cell's highest level, moved by r²SCAN's step from its k-point to the true top, and the gap of 0.7 eV is HSE06's by our DFT code. Spin–orbit coupling is left out, and may narrow that gap by up to a few tenths of an eV.", "As the Fermi level rises through the gap, the defect's charge goes from 0 to −1. (0/−1) is shallow: no deeper state of its hole was found, and a hydrogen-like model with a calculated band mass of 0.6 free-electron masses binds it by roughly 0.029 eV. No positive state was found to be stable in the gap (though the crossing (+1/−1) lies only 0.08 eV inside the valence band).", "Counting from the valence-band top, the study from r²SCAN's energies, in the same gap, has (0/−1) shallow, about 0.029 eV from the valence-band top by a hydrogen-like model.", "At a charge of −1, it has 4 S at 2.45 to 2.49 Å, where Hg had 4 S at 2.57 Å.", "In HSE06 some of the charge is in a band at a charge of 0, so that state is left out.", "These further numbers aren't settled. A state at a charge of 0 isn't counted, since some of the charge is in a band. If it is counted, then by HSE06's own states, at +1, 0 and −1, (0/−1) lies 0.12 eV above the valence-band top. The energy of so spread a hole depends on the cell. At its one k-point, the perfect crystal's highest filled level lies 0.11 eV below the valence-band top, and the hole gains up to 0.12 eV by exchange with itself.", "With so narrow a gap in r²SCAN the bands are far from parabolic, so the band mass is rough, and so is a shallow level's depth. Only the nearest neighbours are listed, so longer bonds may be left out.", "In r²SCAN the crystal's bands meet or nearly do, so its step to the valence-band top is rough."]}, "run_times": {"this_property": ["Our DFT code, r²SCAN single point (16 atoms, 36 k-points): 11 s on 4 vCPUs (AMD EPYC 9R45).", "Our DFT code, HSE06 single point, 2 runs (16 atoms, 54 k-points): 1.8 to 2.6 min each on 16 vCPUs (AMD EPYC).", "Our DFT code, HSE06 single point with band energies (16 atoms, 54 k-points, bands at 4 k-points): 7.6 min on 16 vCPUs (AMD EPYC).", "Our DFT code, r²SCAN single point with band energies (16 atoms, 54 k-points, bands at 4 k-points): 28 s on 4 vCPUs (Intel Xeon 6975P-C).", "Our DFT code, r²SCAN DFPT permittivity and Born charges with their ground state (16 atoms, 36 k-points): 22 min on 4 vCPUs (AMD EPYC 9R45).", "Our DFT code, r²SCAN DFPT Γ-point phonons with their ground state (16 atoms, 36 k-points): 38 min on 16 vCPUs (AMD EPYC).", "pydefect, finite-size charge corrections, 11 runs: 1 to 2 s each on 4 vCPUs, summing to 19 s.", "Its runs, timed or not, include those on the perfect crystal, and the semilocal search for the defect's structures."]}}